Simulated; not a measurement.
{"formula": "Fe5Rh2Pt", "space_group": "I4/mmm", "property": "magnetic ground state among collinear orders", "method": {"name": "r²SCAN", "program": "dft", "known_error": "On metals of V to Ni other than oxides and halides in our tests, it told rightly whether a magnet has a net moment or is an antiferromagnet in 82 of 96, made strong magnets' net moments 14% too large on average, and gave moments to 13 of 22 that have no magnetic order. Its competing phases and elements may have used any of our builds. Put on one zero, their energies agreed within 0.13 meV per atom in nine of ten, but about one magnetic run in fifty ended in another state."}, "notes": ["The moments are spins alone, and a site's is that within a sphere whose radius is about 0.4 of its atom's shortest bond.", "A label such as Fe1 counts that element's sites, in the structure's order.", "The values with spin–orbit coupling rest on a further run, with no atom moved and the spins started along c. All the others leave it out.", "Moments that are too large can reverse the polarisation's sign, as they do in iron.", "r²SCAN puts the magnetic metals Cr, Fe and Co too low in energy beside many of their compounds, so one that has been made can seem unstable, most of all where that element is among its competing phases.", "In our tests r²SCAN made most magnetic metals' net moments too large, a few by over half. A weak moment can be several times too large, and even a large one may not be real.", "The magnetic orders were compared without spin–orbit coupling, which is strong on Rh, and can change which is lowest."], "caution": "Some of these results are doubtful; see the notes after them.", "values": {"magnetic_order": "ferromagnetic", "kind_of_order_is_decided_in_this_method": true, "net_moment_μB_per_formula_unit": 18.17, "magnetisation_T": 2.0, "site_moments_μB": {"Fe1": 2.87, "Fe2": 3.29, "Rh": 1.07, "Pt": 0.58}, "spin_polarisation_at_fermi_level_percent": -63, "with_spin_orbit": {"sizes_of_spin_moments_μB": {"Fe": {"from": 2.87, "to": 3.29}, "Rh": 1.07, "Pt": 0.58}, "net_spin_moment_μB_per_formula_unit": 18.15}, "without_it_on_the_same_k_points": {"sizes_of_spin_moments_μB": {"Fe": {"from": 2.87, "to": 3.29}, "Rh": 1.08, "Pt": 0.58}, "net_spin_moment_μB_per_formula_unit": 18.19}, "list_of_orders": [{"order": "parallel spins", "energy_meV_per_magnetic_atom": 0}, {"order": "spins opposed in none of the Fe1–Fe2 pairs at 2.57 Å and 1/5 of the Fe2–Fe2 pairs at 2.98 Å", "energy_meV_per_magnetic_atom": 67}, {"order": "spins opposed in half of the Fe1–Fe2 pairs at 2.57 Å and 2/5 of the Fe2–Fe2 pairs at 2.98 Å", "energy_meV_per_magnetic_atom": 183}, {"order": "spins opposed in all of the Fe1–Fe2 pairs at 2.57 Å and none of the Fe2–Fe2 pairs at 2.98 Å", "energy_meV_per_magnetic_atom": 350}]}, "structure": {"cell": {"a": 4.215, "c": 11.907}, "sites": [["Fe", "2a", 0, 0, 0], ["Fe", "8g", 0, 0.5, 0.1243], ["Rh", "4e", 0, 0, 0.2501], ["Pt", "2b", 0, 0, 0.5]], "relaxed_in": "r²SCAN", "starting_structure": "a calculated one from the Alexandria database"}, "ground_state": {"method": "r²SCAN", "program": "dft", "energy_above_hull_meV_per_atom": 32}, "notes_on_the_results": {"notes": ["By their coarse meshes of k-points, the list's energies can be several meV off.", "The polarisation is averaged over about 0.1 eV, and is negative since it favours the minority spin.", "The crystal's relaxation moved far from the starting structure.", "This is the lowest state found from 21 collinear starts. The list's distances and energies, per Fe, are from rougher runs with fewer k-points, on the structure relaxed from parallel spins. With the two compared states relaxed and with the full k-points, the best other state lies 60 meV per Fe higher. The list leaves out further states, from +193 up."]}}